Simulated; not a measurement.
{"formula": "TiNiRhAu", "space_group": "Pmmm", "property": "Bader charges", "method": {"name": "r²SCAN, with Bader's analysis of the density", "program": "our DFT code", "known_error": "In our tests on over 100 crystals, our DFT code's and VASP's mean charges of an element differed by 0.01 e in the median, and by about 0.3 e at most, in perchlorates, where our DFT code's match a calculation with all the electrons."}, "notes": ["A Bader charge is not an oxidation state: in a salt it's usually smaller, and in an alloy it also counts how the atoms share the space.", "Our own script averages the atoms' charges, and gives any maximum of the density on a bond between two like atoms of a non-metal or metalloid to those atoms.", "Electrons between the atoms, as in an electride, count as an atom's unless the density has a maximum there.", "The values leave out spin–orbit coupling."], "values": {"mean_charges_e": {"Ti": 1.56, "Ni": -0.09, "Rh": -0.62, "Au": -0.85}, "mean_basin_volumes_Å3": {"Ti": 9.2, "Ni": 11.9, "Rh": 16.5, "Au": 18.4}}, "structure": {"cell": {"a": 3.672, "b": 3.75, "c": 4.062}, "sites": [["Ti", "1a", 0, 0, 0], ["Ni", "1d", 0.5, 0, 0.5], ["Rh", "1f", 0.5, 0.5, 0], ["Au", "1g", 0, 0.5, 0.5]], "relaxed_in": "r²SCAN", "starting_structure": "a calculated one from the Alexandria database"}, "ground_state": {"method": "r²SCAN", "program": "our DFT code", "energy_above_hull_meV_per_atom": 19, "magnetic_order": "none"}, "run_times": {"this_property": ["Our DFT code, r²SCAN single point with Bader charges (4 atoms, 3,718 k-points): 34 s on 4 vCPUs (AMD EPYC)."]}}